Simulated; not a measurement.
{"formula": "Ti2NiPdGe2", "space_group": "Pm", "property": "relaxed structure and formation energy", "method": {"name": "r²SCAN", "program": "dft", "known_error": "On alloys and other crystals with few anions or none in our tests, it missed measured formation enthalpies by 0.05 eV per atom and volumes by 1.5% on average. Its competing phases and elements may have used any of our builds. Put on one zero, their energies agreed within 0.13 meV per atom in nine of ten, but about one magnetic run in fifty ended in another state."}, "notes": ["A learned potential took the relaxation's first steps, and DFT finished it. No distortion of lower symmetry was looked for, except any that an order of spins or orbitals brings, so the crystal may be unstable against one.", "The hull is built from a list of measured and predicted phases of these elements, in the same method. Most of those were relaxed by a learned potential and then loosely by DFT, which in a few left the potential's cell as it was.", "In our tests the cohesive energies of 22 transition metals missed by 0.4 eV per atom on average, and a compound carries its elements' errors in proportion.", "A label such as Ti1 counts that element's sites, in the structure's order.", "Our list of phases has no other structure of this formula, so none was compared.", "In an intermetallic compound, boride, carbide or silicide of a transition metal, the gap in r²SCAN can be too wide as well as too narrow."], "caution": "Some of these results are doubtful; see the notes after them.", "values": {"formation_energy_eV_per_atom": -0.694, "energy_above_hull_meV_per_atom": 48, "cohesive_energy_eV_per_atom": 5.01, "band_gap_eV": 0.42, "gap_is_direct": false, "least_direct_gap_eV": 0.55, "density_g_per_cm3": 7.01, "volume_Å3_per_atom": 16.04, "magnetic_order": "none", "dimensions_of_bonding": 3, "is_polar": true, "nearest_neighbours_Å": {"Ti–Ni": 2.41, "Ni–Ge": 2.42, "Ti–Pd": 2.51, "Pd–Ge": 2.53}, "neighbours": {"Ti1": "4 Ni (1 at 2.45 and 3 at 2.49 Å) and 6 Ge (1 at 2.81, 2 at 2.82 and 3 at 2.83 Å)", "Ti2, Ti5 and Ti8": "2 Ni at 2.44 to 2.46 Å, 2 Pd at 2.55 to 2.60 Å and 6 Ge at 2.75 to 3.10 Å", "Ti3, Ti4 and Ti6": "1 Ni at 2.41 to 2.44 Å, 3 Pd at 2.51 to 2.58 Å and 6 Ge at 2.81 to 3.05 Å", "Ti7": "3 Ni (2 at 2.47 and 1 at 2.49 Å), 1 Pd at 2.53 Å and 6 Ge at 2.79 to 2.95 Å", "Ni1, Ni2, Ni3 and Ni4": "4 Ti at 2.41 to 2.49 Å and 4 Ge at 2.42 to 2.48 Å", "Pd1, Pd2, Pd3 and Pd4": "4 Ti at 2.51 to 2.60 Å and 4 Ge at 2.53 to 2.57 Å", "Ge1": "1 Ni at 2.45 Å, 3 Pd (2 at 2.53 and 1 at 2.55 Å) and 6 Ti (1 at 2.81, 2 at 2.83 and 3 at 3.01 Å)", "Ge2, Ge5 and Ge8": "3 Ni at 2.42 to 2.48 Å, 1 Pd at 2.55 to 2.57 Å and 6 Ti at 2.77 to 2.95 Å", "Ge3, Ge4 and Ge6": "2 Ni at 2.43 to 2.47 Å, 2 Pd at 2.54 to 2.55 Å and 6 Ti at 2.75 to 3.10 Å", "Ge7": "4 Pd (3 at 2.53 and 1 at 2.54 Å) and 6 Ti at 2.91 to 2.99 Å"}, "shortest_distances_of_other_pairs_Å": {"Ge–Ge": 3.93, "Ti–Ti": 3.95}, "lowest_mixture_of_other_formulas": [{"formula": "TiNiGe", "space_group": "F-43m", "share_of_atoms": 0.5, "formation_energy_eV_per_atom": -0.749, "structure_is_by_analogy": true}, {"formula": "TiPdGe", "space_group": "Pnma", "share_of_atoms": 0.5, "formation_energy_eV_per_atom": -0.735, "structure_is_from": "the Materials Project"}], "energy_above_that_mixture_meV_per_atom": 48}, "structure": {"cell": {"a": 7.089, "b": 4.067, "c": 13.54, "beta": 99.58}, "sites": [["Ti", "1a", 0, 0, 0], ["Ti", "1a", 0.2394, 0, 0.7492], ["Ti", "1a", 0.4872, 0, 0.502], ["Ti", "1a", 0.7451, 0, 0.2426], ["Ti", "1b", 0.0072, 0.5, 0.5049], ["Ti", "1b", 0.2447, 0.5, 0.2417], ["Ti", "1b", 0.5033, 0.5, 0.0045], ["Ti", "1b", 0.7641, 0.5, 0.7578], ["Ni", "1a", 0.1847, 0, 0.5657], ["Ni", "1a", 0.688, 0, 0.0619], ["Ni", "1a", 0.9416, 0, 0.8166], ["Ni", "1b", 0.1864, 0.5, 0.0605], ["Pd", "1a", 0.4318, 0, 0.309], ["Pd", "1b", 0.4379, 0.5, 0.8147], ["Pd", "1b", 0.6865, 0.5, 0.5671], ["Pd", "1b", 0.9358, 0.5, 0.3105], ["Ge", "1a", 0.1234, 0, 0.3822], ["Ge", "1a", 0.3708, 0, 0.1169], ["Ge", "1a", 0.6369, 0, 0.88], ["Ge", "1a", 0.8834, 0, 0.6318], ["Ge", "1b", 0.1202, 0.5, 0.879], ["Ge", "1b", 0.3634, 0.5, 0.6249], ["Ge", "1b", 0.6235, 0.5, 0.377], ["Ge", "1b", 0.8733, 0.5, 0.118]], "relaxed_in": "r²SCAN", "before_relaxation": {"source": "a calculated one from the Open Quantum Materials Database", "space_group": "Pm", "cell": {"a": 7.13, "b": 4.089, "c": 13.615, "beta": 99.57}, "sites": [["Ti", "1a", 0, 0, 0], ["Ti", "1a", 0.2398, 0, 0.7493], ["Ti", "1a", 0.4891, 0, 0.5019], ["Ti", "1a", 0.7466, 0, 0.2425], ["Ti", "1b", 0.0089, 0.5, 0.5047], ["Ti", "1b", 0.2461, 0.5, 0.2416], ["Ti", "1b", 0.5031, 0.5, 0.0045], ["Ti", "1b", 0.7637, 0.5, 0.7576], ["Ni", "1a", 0.1864, 0, 0.5655], ["Ni", "1a", 0.6881, 0, 0.0619], ["Ni", "1a", 0.9413, 0, 0.8164], ["Ni", "1b", 0.1865, 0.5, 0.0604], ["Pd", "1a", 0.4336, 0, 0.3089], ["Pd", "1b", 0.4378, 0.5, 0.8147], ["Pd", "1b", 0.688, 0.5, 0.5668], ["Pd", "1b", 0.9377, 0.5, 0.3104], ["Ge", "1a", 0.1255, 0, 0.382], ["Ge", "1a", 0.3712, 0, 0.1169], ["Ge", "1a", 0.637, 0, 0.88], ["Ge", "1a", 0.8849, 0, 0.6316], ["Ge", "1b", 0.1196, 0.5, 0.8788], ["Ge", "1b", 0.3649, 0.5, 0.6248], ["Ge", "1b", 0.6253, 0.5, 0.3767], ["Ge", "1b", 0.8736, 0.5, 0.1178]]}}, "notes_on_the_results": {"notes": ["With a gap as narrow as this crystal's, r²SCAN can put the wrong valley lowest, as it does in Ge.", "The formation energy is relative to ω-Ti (lower in r²SCAN than its usual form), ferromagnetic fcc Ni, fcc Pd (ferromagnetic in r²SCAN, unlike the real metal; the moments lower that metal by about 10 meV per Pd atom) and diamond Ge.", "No moments survive from a start with parallel spins.", "The band gap is indirect, from Γ to the zone-boundary point k = (0.5, 0.5, −0.5). The least direct gap lies at Γ. Here k is in the reciprocal axes of the conventional cell."]}, "run_times": {"relaxation_and_ground_state": ["The learned potential PET-OMat, first guess at the structure, which DFT may not use (24 atoms): 9 s on 4 vCPUs (AMD EPYC).", "r²SCAN single point, 3 runs (24 atoms): from 21 s (30 k-points, spin-polarised) to 35 s (144 k-points) on 16 vCPUs (AMD EPYC), summing to 83 s.", "r²SCAN relaxation (24 atoms, 60 k-points, 5 steps): 24 s on 16 vCPUs (AMD EPYC).", "r²SCAN single point with band energies, 2 runs (24 atoms, 70 k-points): 29 s (bands at 20 k-points) and 51 s (bands at 111 k-points) on 16 vCPUs (AMD EPYC).", "Together these used 50 vCPU-minutes."]}}